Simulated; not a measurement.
{"series": "GaN with 4 Be on cation sites and 4 X on cation sites, in a cell of 48 formula units, stress-free", "what_changes": "the element X", "about": "These values are gathered from the members' own records, and the series may have further members that aren't given here. A pair of members is compared in the methods that have both. The methods disagree on it if two put it in opposite orders, each by more than any stated margin, and it's otherwise too close to tell if one is within that margin. Signs are counted likewise. A percentage is null where the mean size is within the margin. Agreement between methods doesn't show that they're right.", "quantities": [{"quantity": "the rock salt phase's energy over the wurtzite phase's, in meV per formula unit", "methods_and_checks": ["DFT, from structures that the learned potential PET-MAD proposed. Each semilocal functional has its own relaxations, and any other method is a single point on those of r²SCAN+rVV10. Rock salt's cations are always quasi-random. The nearest checks against measurements follow, for r²SCAN+rVV10. The dopant's share past which rock salt is lower than wurtzite, against where it first appears in films: 33% off on 4 values (mark 25%). This missed our marks. It's 49% against 35 to 40% in AlScN, 37% against 58% in ZnMgO, and 19% against 30% in AlCrN."], "members": [{"member": "Ti", "r²SCAN+rVV10": 742.1, "r²SCAN": 790.3, "PBEsol": 709.2, "LDA": 720.8, "HSE06": 795.4}, {"member": "Zr", "r²SCAN+rVV10": 703.2, "r²SCAN": 750.2, "PBEsol": 668.9, "LDA": 681.1, "HSE06": 751.3}, {"member": "Hf", "r²SCAN+rVV10": 704.2, "r²SCAN": 751.7, "PBEsol": 672.6, "LDA": 686.4, "HSE06": 751.3}, {"member": "Si", "r²SCAN+rVV10": 878.6, "r²SCAN": 924.6, "PBEsol": 826.7, "LDA": 844.8, "HSE06": 920.8}, {"member": "Ge", "r²SCAN+rVV10": 873.7, "r²SCAN": 921.1, "PBEsol": 831.4, "LDA": 850.2, "HSE06": 926.3}, {"member": "Sn", "r²SCAN+rVV10": 802.6, "r²SCAN": 848.7, "PBEsol": 772.0, "LDA": 789.7, "HSE06": 857.9}], "agreement": {"margin": 2.0, "all methods": {"on_each_member's_sign": {"agree": 6, "disagree": 0}, "on_each_pair's_order": {"agree": 13, "disagree": 1, "too_close_to_tell": 1}}, "r²SCAN against r²SCAN+rVV10": {"on_each_member's_sign": {"agree": 6, "disagree": 0}, "on_each_pair's_order": {"agree": 14, "disagree": 0, "too_close_to_tell": 1}, "mean_difference": 47.0, "mean_absolute_difference_as_percent_of_the_mean_size": 6.0, "mean_absolute_difference_in_changes_between_members_as_percent_of_their_mean_size": 1.1}, "PBEsol against r²SCAN+rVV10": {"on_each_member's_sign": {"agree": 6, "disagree": 0}, "on_each_pair's_order": {"agree": 13, "disagree": 1, "too_close_to_tell": 1}, "mean_difference": -37.3, "mean_absolute_difference_as_percent_of_the_mean_size": 4.8, "mean_absolute_difference_in_changes_between_members_as_percent_of_their_mean_size": 9.7}, "LDA against r²SCAN+rVV10": {"on_each_member's_sign": {"agree": 6, "disagree": 0}, "on_each_pair's_order": {"agree": 13, "disagree": 1, "too_close_to_tell": 1}, "mean_difference": -21.9, "mean_absolute_difference_as_percent_of_the_mean_size": 2.8, "mean_absolute_difference_in_changes_between_members_as_percent_of_their_mean_size": 8.5}, "HSE06 against r²SCAN+rVV10": {"on_each_member's_sign": {"agree": 6, "disagree": 0}, "on_each_pair's_order": {"agree": 13, "disagree": 1, "too_close_to_tell": 1}, "mean_difference": 49.8, "mean_absolute_difference_as_percent_of_the_mean_size": 6.3, "mean_absolute_difference_in_changes_between_members_as_percent_of_their_mean_size": 6.1}}}, {"quantity": "the wurtzite phase's gap, in eV", "methods_and_checks": ["DFT, from structures that the learned potential PET-MAD proposed. Each semilocal functional has its own relaxations, and any other method is a single point on those of r²SCAN+rVV10. The gap counts a defect's level. The nearest checks against measurements follow. The HSE06 gap, against AlScN, AlBN, AlYN and ZnMgO films: 12% off on 13 values (mark 10%); the changes are 39% off; 7 of 8 go the right way. This missed our marks."], "members": [{"member": "Ti", "r²SCAN+rVV10": 2.07, "r²SCAN": 2.08, "PBEsol": 1.78, "LDA": 1.73, "HSE06": 2.93}, {"member": "Zr", "r²SCAN+rVV10": 2.41, "r²SCAN": 2.42, "PBEsol": 1.95, "LDA": 2.14, "HSE06": 3.24}, {"member": "Hf", "r²SCAN+rVV10": 2.4, "r²SCAN": 2.4, "PBEsol": 1.93, "LDA": 2.13, "HSE06": 3.22}, {"member": "Si", "r²SCAN+rVV10": 2.44, "r²SCAN": 2.44, "PBEsol": 1.95, "LDA": 2.17, "HSE06": 3.33}, {"member": "Ge", "r²SCAN+rVV10": 2.17, "r²SCAN": 2.16, "PBEsol": 1.69, "LDA": 1.9, "HSE06": 3.05}, {"member": "Sn", "r²SCAN+rVV10": 1.79, "r²SCAN": 1.79, "PBEsol": 1.35, "LDA": 1.5, "HSE06": 2.63}], "agreement": {"margin": 0.03, "all methods": {"on_each_member's_sign": {"agree": 6, "disagree": 0}, "on_each_pair's_order": {"agree": 11, "disagree": 1, "too_close_to_tell": 3}}, "r²SCAN against r²SCAN+rVV10": {"on_each_member's_sign": {"agree": 6, "disagree": 0}, "on_each_pair's_order": {"agree": 13, "disagree": 0, "too_close_to_tell": 2}, "mean_difference": 0.00167, "mean_absolute_difference_as_percent_of_the_mean_size": 0.2, "mean_absolute_difference_in_changes_between_members_as_percent_of_their_mean_size": 2.9}, "PBEsol against r²SCAN+rVV10": {"on_each_member's_sign": {"agree": 6, "disagree": 0}, "on_each_pair's_order": {"agree": 11, "disagree": 1, "too_close_to_tell": 3}, "mean_difference": -0.438, "mean_absolute_difference_as_percent_of_the_mean_size": 19.8, "mean_absolute_difference_in_changes_between_members_as_percent_of_their_mean_size": 25.1}, "LDA against r²SCAN+rVV10": {"on_each_member's_sign": {"agree": 6, "disagree": 0}, "on_each_pair's_order": {"agree": 13, "disagree": 0, "too_close_to_tell": 2}, "mean_difference": -0.285, "mean_absolute_difference_as_percent_of_the_mean_size": 12.9, "mean_absolute_difference_in_changes_between_members_as_percent_of_their_mean_size": 9.1}, "HSE06 against r²SCAN+rVV10": {"on_each_member's_sign": {"agree": 6, "disagree": 0}, "on_each_pair's_order": {"agree": 13, "disagree": 0, "too_close_to_tell": 2}, "mean_difference": 0.853, "mean_absolute_difference_as_percent_of_the_mean_size": 38.6, "mean_absolute_difference_in_changes_between_members_as_percent_of_their_mean_size": 11.6}}}, {"quantity": "the barrier to uniform reversal by the layered hexagonal structure, in meV per formula unit", "methods_and_checks": ["DFT, from structures that the learned potential PET-MAD proposed. Each semilocal functional has its own relaxations, and any other method is a single point on those of r²SCAN+rVV10. A barrier is its top over the starting state, so it leaves out the larger climb from any lower structure on the way. Barriers have no measured values. The nearest checks against measurements follow, for r²SCAN+rVV10. The steepest slope of a uniform reversal's energy against its polarisation, in stress-free cells, against alloy films' coercive fields: 4.0 times as large on 9 values (mark 50%). This missed our marks. In clamped AlScN it's 6 times. Films switch by nuclei and moving walls. That slope's relative changes, against those of coercive fields: the changes are 39% off; 12 of 14 go the right way. This met our marks."], "members": [{"member": "Ti", "r²SCAN+rVV10": 373.2, "r²SCAN": 378.1, "PBEsol": 353.3, "LDA": 366.2, "HSE06": 373.7}, {"member": "Zr", "r²SCAN+rVV10": 365.0, "r²SCAN": 368.4, "PBEsol": 345.5, "LDA": 359.6, "HSE06": 361.3}, {"member": "Hf", "r²SCAN+rVV10": 366.6, "r²SCAN": 370.4, "PBEsol": 348.2, "LDA": 362.3, "HSE06": 363.8}, {"member": "Si", "r²SCAN+rVV10": 459.2, "r²SCAN": 463.3, "PBEsol": 433.5, "LDA": 449.8, "HSE06": 457.7}, {"member": "Ge", "r²SCAN+rVV10": 453.5, "r²SCAN": 456.8, "PBEsol": 431.4, "LDA": 448.2, "HSE06": 451.6}, {"member": "Sn", "r²SCAN+rVV10": 426.7, "r²SCAN": 429.0, "PBEsol": 409.5, "LDA": 426.2, "HSE06": 424.3}], "agreement": {"margin": 2.0, "all methods": {"on_each_member's_sign": {"agree": 6, "disagree": 0}, "on_each_pair's_order": {"agree": 13, "disagree": 0, "too_close_to_tell": 2}}, "r²SCAN against r²SCAN+rVV10": {"on_each_member's_sign": {"agree": 6, "disagree": 0}, "on_each_pair's_order": {"agree": 14, "disagree": 0, "too_close_to_tell": 1}, "mean_difference": 3.63, "mean_absolute_difference_as_percent_of_the_mean_size": 0.9, "mean_absolute_difference_in_changes_between_members_as_percent_of_their_mean_size": 2.0}, "PBEsol against r²SCAN+rVV10": {"on_each_member's_sign": {"agree": 6, "disagree": 0}, "on_each_pair's_order": {"agree": 14, "disagree": 0, "too_close_to_tell": 1}, "mean_difference": -20.5, "mean_absolute_difference_as_percent_of_the_mean_size": 5.0, "mean_absolute_difference_in_changes_between_members_as_percent_of_their_mean_size": 6.9}, "LDA against r²SCAN+rVV10": {"on_each_member's_sign": {"agree": 6, "disagree": 0}, "on_each_pair's_order": {"agree": 13, "disagree": 0, "too_close_to_tell": 2}, "mean_difference": -5.32, "mean_absolute_difference_as_percent_of_the_mean_size": 1.3, "mean_absolute_difference_in_changes_between_members_as_percent_of_their_mean_size": 6.7}, "HSE06 against r²SCAN+rVV10": {"on_each_member's_sign": {"agree": 6, "disagree": 0}, "on_each_pair's_order": {"agree": 14, "disagree": 0, "too_close_to_tell": 1}, "mean_difference": -1.97, "mean_absolute_difference_as_percent_of_the_mean_size": 0.5, "mean_absolute_difference_in_changes_between_members_as_percent_of_their_mean_size": 3.2}}}, {"quantity": "the barrier on the lowest free path found, in meV per formula unit", "methods_and_checks": ["DFT, from structures that the learned potential PET-MAD proposed. Each semilocal functional has its own relaxations, and any other method is a single point on those of r²SCAN+rVV10. A barrier is its top over the starting state, so it leaves out the larger climb from any lower structure on the way. On a free path the rows of atoms needn't reverse in step, so its barrier depends on the cell's size. The main method is r²SCAN+rVV10. The other methods have only the saddle that is highest in the main one. Barriers have no measured values. The nearest checks against measurements follow, for r²SCAN+rVV10. The steepest slope of a uniform reversal's energy against its polarisation, in stress-free cells, against alloy films' coercive fields: 4.0 times as large on 9 values (mark 50%). This missed our marks. In clamped AlScN it's 6 times. Films switch by nuclei and moving walls. That slope's relative changes, against those of coercive fields: the changes are 39% off; 12 of 14 go the right way. This met our marks."], "members": [{"member": "Ti", "r²SCAN+rVV10": 101.6, "r²SCAN": 95.9, "PBEsol": 95.3, "LDA": 101.7, "HSE06": 92.1}, {"member": "Zr", "r²SCAN+rVV10": 103.1, "r²SCAN": 97.6, "PBEsol": 96.6, "LDA": 102.7, "HSE06": 93.6}, {"member": "Hf", "r²SCAN+rVV10": 100.8, "r²SCAN": 95.3, "PBEsol": 95.7, "LDA": 101.8, "HSE06": 90.7}, {"member": "Si", "r²SCAN+rVV10": 104.9, "r²SCAN": 99.1, "PBEsol": 99.7, "LDA": 106.8, "HSE06": 95.9}, {"member": "Ge", "r²SCAN+rVV10": 110.7, "r²SCAN": 104.6, "PBEsol": 104.4, "LDA": 111.7, "HSE06": 101.0}, {"member": "Sn", "r²SCAN+rVV10": 112.8, "r²SCAN": 106.8, "PBEsol": 106.2, "LDA": 113.3, "HSE06": 103.6}], "agreement": {"margin": 2.0, "all methods": {"on_each_member's_sign": {"agree": 6, "disagree": 0}, "on_each_pair's_order": {"agree": 10, "disagree": 0, "too_close_to_tell": 5}}, "r²SCAN against r²SCAN+rVV10": {"on_each_member's_sign": {"agree": 6, "disagree": 0}, "on_each_pair's_order": {"agree": 12, "disagree": 0, "too_close_to_tell": 3}, "mean_difference": -5.77, "mean_absolute_difference_as_percent_of_the_mean_size": 5.5, "mean_absolute_difference_in_changes_between_members_as_percent_of_their_mean_size": 5.2}, "PBEsol against r²SCAN+rVV10": {"on_each_member's_sign": {"agree": 6, "disagree": 0}, "on_each_pair's_order": {"agree": 10, "disagree": 0, "too_close_to_tell": 5}, "mean_difference": -6.0, "mean_absolute_difference_as_percent_of_the_mean_size": 5.7, "mean_absolute_difference_in_changes_between_members_as_percent_of_their_mean_size": 12.8}, "LDA against r²SCAN+rVV10": {"on_each_member's_sign": {"agree": 6, "disagree": 0}, "on_each_pair's_order": {"agree": 10, "disagree": 0, "too_close_to_tell": 5}, "mean_difference": 0.683, "mean_absolute_difference_as_percent_of_the_mean_size": 0.8, "mean_absolute_difference_in_changes_between_members_as_percent_of_their_mean_size": 16.5}, "HSE06 against r²SCAN+rVV10": {"on_each_member's_sign": {"agree": 6, "disagree": 0}, "on_each_pair's_order": {"agree": 12, "disagree": 0, "too_close_to_tell": 3}, "mean_difference": -9.5, "mean_absolute_difference_as_percent_of_the_mean_size": 9.0, "mean_absolute_difference_in_changes_between_members_as_percent_of_their_mean_size": 7.9}}}, {"quantity": "the polarisation that reverses by the layered hexagonal structure, in μC/cm²", "methods_and_checks": ["DFT, from structures that the learned potential PET-MAD proposed. Each semilocal functional has its own relaxations, and any other method is a single point on those of r²SCAN+rVV10. The nearest checks against measurements follow, for r²SCAN+rVV10. The polarisation, against the remanent one of AlScN, AlBN, AlYN, AlGdN, GaScN and ZnMgO films: 7% off on 15 values (mark 10%); the changes are 37% off; 6 of 6 go the right way. This met our marks."], "members": [{"member": "Ti", "r²SCAN+rVV10": 134.3, "r²SCAN": 133.7, "PBEsol": 134.1, "LDA": 136.8}, {"member": "Zr", "r²SCAN+rVV10": 129.7, "r²SCAN": 129.1, "PBEsol": 129.4, "LDA": 132.0}, {"member": "Hf", "r²SCAN+rVV10": 130.2, "r²SCAN": 129.6, "PBEsol": 129.9, "LDA": 132.5}, {"member": "Si", "r²SCAN+rVV10": 137.8, "r²SCAN": 137.1, "PBEsol": 137.5, "LDA": 140.3}, {"member": "Ge", "r²SCAN+rVV10": 136.7, "r²SCAN": 136.0, "PBEsol": 136.3, "LDA": 139.1}, {"member": "Sn", "r²SCAN+rVV10": 133.6, "r²SCAN": 133.0, "PBEsol": 133.4, "LDA": 136.1}], "agreement": {"margin": 0.3, "all methods": {"on_each_member's_sign": {"agree": 6, "disagree": 0}, "on_each_pair's_order": {"agree": 15, "disagree": 0}}, "r²SCAN against r²SCAN+rVV10": {"on_each_member's_sign": {"agree": 6, "disagree": 0}, "on_each_pair's_order": {"agree": 15, "disagree": 0}, "mean_difference": -0.633, "mean_absolute_difference_as_percent_of_the_mean_size": 0.5, "mean_absolute_difference_in_changes_between_members_as_percent_of_their_mean_size": 1.3}, "PBEsol against r²SCAN+rVV10": {"on_each_member's_sign": {"agree": 6, "disagree": 0}, "on_each_pair's_order": {"agree": 15, "disagree": 0}, "mean_difference": -0.283, "mean_absolute_difference_as_percent_of_the_mean_size": 0.2, "mean_absolute_difference_in_changes_between_members_as_percent_of_their_mean_size": 2.1}, "LDA against r²SCAN+rVV10": {"on_each_member's_sign": {"agree": 6, "disagree": 0}, "on_each_pair's_order": {"agree": 15, "disagree": 0}, "mean_difference": 2.42, "mean_absolute_difference_as_percent_of_the_mean_size": 1.8, "mean_absolute_difference_in_changes_between_members_as_percent_of_their_mean_size": 2.8}}}]}